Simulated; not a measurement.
{"formula": "CaNi2Rh3", "space_group": "P6/mmm", "property": "electric field gradients and quadrupole couplings", "method": {"name": "r²SCAN", "program": "our DFT code", "known_error": "In our tests on 74 crystals, 83 quadrupole couplings of various elements lay typically 10% from the measured ones, and within 25% four times in five, though small ones can be far off."}, "notes": ["The gradients are for atoms at rest. Vzz is the tensor's principal value of largest size. A coupling is the size of eQVzz/h, for the isotope's tabulated quadrupole moment Q (Stone, IAEA, INDC(NDS)-0833, 2021).", "The gradient at Ni is less sure than the known error says. In our repeats of gradients over 0.3 × 10²¹ V/m² that passed our other checks, our DFT code's and VASP's sizes differed by over a quarter at 17 of 48 sites of Ni and 12 of 44 of Ir, against 4% of all others."], "caution": "Some of these results are doubtful; see the notes after them.", "values": {"sites": {"Ca": {"Vzz_1e21_V_per_m2": 1.35, "asymmetry": 0.0, "Vzz_axis": "along c", "isotope": "43Ca", "quadrupole_coupling_size_MHz": 1.33, "highest_NQR_line_MHz": 0.286}, "Ni": {"Vzz_1e21_V_per_m2": 1.3, "asymmetry": 0.0, "isotope": "61Ni", "quadrupole_coupling_size_MHz": 5.11, "highest_NQR_line_MHz": 2.55}, "Rh": {"Vzz_1e21_V_per_m2": 3.03, "asymmetry": 0.44}}}, "structure": {"cell": {"a": 5.192, "c": 3.974}, "sites": [["Ca", "1a", 0, 0, 0], ["Ni", "2c", "1/3", "2/3", 0], ["Rh", "3g", 0.5, 0, 0.5]], "relaxed_in": "r²SCAN", "starting_structure": "a calculated one from the Alexandria database"}, "ground_state": {"method": "r²SCAN", "program": "our DFT code", "energy_above_hull_meV_per_atom": 96, "magnetic_order": "none"}, "notes_on_the_results": {"notes": ["At Ni and Rh, a coarser mesh of k-points may change the gradient by up to a quarter, or by 0.04 × 10²¹ V/m² where it is small."]}, "run_times": {"this_property": ["Our DFT code, r²SCAN single point with electric field gradients, 2 runs (6 atoms): 22 s (2,304 k-points) and 38 s (5,376 k-points) on 4 vCPUs (AMD EPYC)."]}}